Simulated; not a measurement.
{"formula": "CaPbZn2F8", "space_group": "I-4", "property": "band gap", "method": {"name": "HSE06, without phonons or spin–orbit coupling, but for the values that name the coupling", "program": "dft", "known_error": "In our tests on ten halides of Tl or Pb, HSE06 without spin–orbit coupling missed the measured gap by 0.3 eV on average, either way."}, "notes": ["The change that spin–orbit coupling makes to the gap is from HSE06 made self-consistent with it.", "In our tests on five halides of Tl or Pb, HSE06's gap with the coupling was 0.4 to 1.0 eV narrower than the measured one.", "Coordinates of k are in the reciprocal axes of the conventional cell."], "structure": {"cell": {"a": 5.382, "c": 11.428}, "sites": [["Ca", "2a", 0, 0, 0], ["Pb", "2c", 0, 0.5, 0.25], ["Zn", "2b", 0, 0, 0.5], ["Zn", "2d", 0, 0.5, 0.75], ["F", "8g", 0.158, 0.2442, 0.8414], ["F", "8g", 0.183, 0.7463, 0.419]], "relaxed_in": "r²SCAN", "starting_structure": "a calculated one from the Alexandria database"}, "values": {"band_gap_eV": 6.55, "gap_type": "direct", "valence_top_at": "zone-boundary point k = (0, 0, 1)", "conduction_bottom_at": "zone-boundary point k = (0, 0, 1)", "least_direct_gap_eV": 6.55, "band_gap_with_spin_orbit_eV": 6.17, "gap_type_with_spin_orbit": "indirect, but nearly direct", "least_direct_gap_with_spin_orbit_eV": 6.19}, "ground_state": {"method": "r²SCAN", "program": "dft", "energy_above_hull_meV_per_atom": 29, "band_gap_eV": 5.42, "band_gap_with_spin_orbit_eV": 5.09, "magnetic_order": "none"}, "notes_on_the_results": {"notes": ["The conduction bands are as low at the zone-boundary point k = (0.5, 0, 0.5), to within 0.01 eV."]}, "run_times": {"this_property": ["HSE06 single point with band energies, 2 runs (12 atoms): 6 s (3×3×3 k-mesh, bands at 4 k-points) and 17 s (32 k-points, bands at 5 k-points) on 16 vCPUs.", "HSE06+SOC single point with band energies (12 atoms, 3×3×3 k-mesh, bands at 4 k-points): 2.9 min on 16 vCPUs (Intel Xeon).", "Together these used 52 vCPU-minutes."]}}